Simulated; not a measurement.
{"step": "SiH2I2* → SiH2I* + I*", "covered_by": "F*, 8 in the cell, or 5.1 a nm²", "face": "PtSi(011)", "about": "Part of a network of reactions for the thermal atomic layer deposition of PtSi on itself. The slab was cut from the crystal at rev-vdW-DF2's lattice (a = 5.657, b = 3.626, c = 5.967 Å), and is 8.2 Å thick, with its lowest 50% of atoms held and Si outermost. In rev-vdW-DF2 it had the lowest surface energy of 37 endings of 9 low-index faces that aren't polar, each in its smallest cell, at chemical potentials midway between those of the film's equilibria with its two neighbouring solids. In rev-vdW-DF2's tests of this slab with Cl, CO and an adatom, a finer k-mesh than the energies' moved an energy of adsorption by up to 0.02 eV (1.4%), and more held layers by 0.11 eV (9.7%), where the percentages are of those energies' mean size.", "method": "Plane-wave PAW DFT in our DFT code. rev-vdW-DF2 made the structures and vibrations, from starts that learned potentials proposed, and r²SCAN+rVV10, optB88-vdW and RPBE are single points on those structures. optB88-vdW is close kin to rev-vdW-DF2, so their agreement shows little. RPBE has no dispersion, so it binds large fragments too weakly, to the slab and to each other. A star marks what is adsorbed. Energies are electronic, with no zero-point energy unless they say so. PET-MAD ran with D3 dispersion. The slab is Pt48Si48, with its lowest 48 atoms held, in a cell of 1.58 nm² by 25 Å, with a dipole correction. Its k-mesh is 2×2 shifted for structures and 2×2 shifted for energies, which are extrapolated from a Gaussian smearing of 0.2 eV. Each energy had a search for lower electronic states. rev-vdW-DF2's also tested for a magnet, and the other methods have spin only where it found one. In a bond or a structure the slab's atoms are marked (s) and the layer's (l), and z is from the slab's highest atom under the layer alone. Atoms count as bonded within 1.22 times the sum of their covalent radii plus 0.1 Å, and hollows of different stacking aren't told apart. Wavenumbers are with the slab held still, so by the reduced mass the stretch of a bond to one of its atoms is too low, by up to about half where that atom is much the lighter. The layer is held still too, so the stretch of a heavy atom's bond to one of its light atoms can be several times too low. The layer's copies are spectators, and whatever the equation names is added to them. Every structure has that same count, which stay whole on the slab but are arranged anew, and its energy is taken against the layer alone, as its own search arranged it, which needn't be the lowest way. What is added can squeeze the spectators into the rest of a small cell, which can cost more than on a wide face at this coverage. Only a metal atom that is added, bare or in a complex, may bond to spectators, and not if one of its ligands is their like. Any other bond to one counts as another species, and so as another step. Whether such a layer would form, or last at a process's temperature, isn't tested here. Each reactant and product is at its lowest found, in a cell of its own with the whole layer. But SiH2I2* was sought by landing the free molecule, so a lower form may lie behind a barrier. A path may pass through such a form, and the values still count from the given one.", "the_layer_alone_in_rev-vdW-DF2": {"copies_by_their_bonds": {"F to 1 Si": 8}}, "search": "The learned potential PET-MAD began 18 scans and 40 guesses with the bonds half made, tried tops in 96 further arrangements of the spectators, and refined the lowest. DFT tried 1 of its lowest paths, and a lower one may exist. Moves between sites, of the spectators too, are taken to be faster than the step.", "known_errors": ["Against 15 barriers of small molecules on Ru, Rh, Ir and NiAl, derived from measurements (three are those of functionals that match molecular beams, one of them RPBE), the mean absolute error was 0.41 eV (46% of the mean size) in rev-vdW-DF2, 0.50 (55%) in r²SCAN+rVV10, 0.35 (39%) in optB88-vdW and 0.16 (18%) in RPBE. On average rev-vdW-DF2 put the 7 from the gas 0.56 eV (77%) too low, the 5 splittings on the surface 0.29 eV (31%) too low and the 3 recombinations 0.28 eV (22%) too high. In rev-vdW-DF2, 29 differences between them of over 0.2 eV (0.87 on average) were 58% off, and 86% had the right sign. So rev-vdW-DF2 missed our pass mark (0.2 eV and 25%, with differences under 50% off and 85% right in sign). RPBE met it. Trends between faces are barely tested. No measured case had a halogen, a precursor or a large ligand, or was on Mo or a silicide.", "That check is of clean faces. Among spectators only two values were checked, water's binding among O on Ru and CO's barrier to burning among O on Rh (with 0.44 of a layer, against the measured 0.5), and the mean absolute error was 0.18 eV (20% of the mean size) in rev-vdW-DF2, 0.33 (37%) in r²SCAN+rVV10, 0.18 (21%) in optB88-vdW and 0.27 (30%) in RPBE. These are too few for a pass.", "A lower arrangement may exist. A fragment that is no step's reactant has seldom had such a start.", "Of 161 random states and tops on covered faces, a search twice as long from another seed found one lower by over 0.1 eV for 29 (18%), by 1.12 eV at most, and only a higher one for 25. It found one for 1 of the 2 that had none.", "In 14 random cases with no spin in the narrower cells, VASP's r²SCAN+rVV10 gave the saddles' heights over their two ends within 0.008 eV of this program's on average (1.0% of their mean size), and 0.04 eV at worst."], "outcome": "The top is a saddle that was converged on DFT's forces, with a negative curvature along its mode. DFT relaxations from its two sides gave the structures before and after it. Those could stop at 0.05 eV/Å, so either may be a shelf and no true minimum.", "top_above_the_reactants_eV": {"covered": {"r²SCAN+rVV10": 1.18, "optB88-vdW": 1.02, "RPBE": 1.33}, "clean": {"rev-vdW-DF2": 0.1, "r²SCAN+rVV10": 0.08, "optB88-vdW": 0.15, "RPBE": 0.14}}, "top_above_the_free_molecule_eV": {"covered": {"r²SCAN+rVV10": 0.65, "optB88-vdW": 0.44, "RPBE": 1.76, "signs": "agree"}, "clean": {"rev-vdW-DF2": -0.48, "r²SCAN+rVV10": -0.56, "optB88-vdW": -0.52, "RPBE": 0.42}}, "top_above_the_products_eV": {"covered": {"r²SCAN+rVV10": 1.2, "optB88-vdW": 0.98, "RPBE": 0.45}, "clean": {"rev-vdW-DF2": 1.57, "r²SCAN+rVV10": 1.81, "optB88-vdW": 1.58, "RPBE": 1.7}}, "reaction_energy_eV": {"covered": {"rev-vdW-DF2": -0.05, "r²SCAN+rVV10": -0.02, "optB88-vdW": 0.05, "RPBE": 0.88, "range": "0.93 eV, 372% of their mean size (0.10 eV without RPBE)", "signs": "differ"}, "clean": {"rev-vdW-DF2": -1.48, "r²SCAN+rVV10": -1.73, "optB88-vdW": -1.43, "RPBE": -1.57}}, "rise_of_the_top_from_the_clean_face_eV": {"r²SCAN+rVV10": 1.21, "optB88-vdW": 0.96, "RPBE": 1.34, "signs": "agree"}, "rates": {"about": "By transition-state theory, at kT/h over the highest in free energy of the top and the two sides, with no tunnelling, diffusion or count of equivalent paths. Where two fragments meet, a constant is per site, and is to be multiplied by both coverages. The adsorbate's atoms vibrate harmonically on a rigid slab, with imaginary modes and those under 50 cm⁻¹ raised to that, which understates the entropy of what is loosely bound. They leave out the layer's own vibrations and the entropy of its arrangements.", "°C": [200, 300, 400], "forward": {"rev-vdW-DF2_zero_point_change_to_the_top_eV": -0.04, "rev-vdW-DF2_prefactor_over_the_top_at_300_°C_per_s": "5.4e+12", "log10_rate_constant_per_s": {"rev-vdW-DF2": [1.8, 3.8, 5.1], "r²SCAN+rVV10": [0.5, 2.7, 4.2], "optB88-vdW": [2.2, 4.1, 5.4], "RPBE": [1.4, 3.1], "range_without_RPBE": [1.7, 1.4, 1.2]}}, "backward": {"rev-vdW-DF2_zero_point_change_to_the_top_eV": -0.03, "rev-vdW-DF2_prefactor_over_the_top_at_300_°C_per_s": "2.2e+13", "log10_rate_constant_per_s": {"rev-vdW-DF2": [1.9, 3.9, 5.4], "r²SCAN+rVV10": [0.9, 3.1, 4.7], "optB88-vdW": [3.3, 5.1, 6.3], "RPBE": [8.8, 9.7, 10.3], "range": [7.9, 6.6, 5.6], "range_without_RPBE": [2.4, 2.0, 1.6]}}, "from_the_gas": {"about": "Of an ideal gas that is trapped at every collision, and then either leaves or takes this step, on 15 sites a nm². It assumes a free way to where the path begins, which may be a ready hole in the layer, so the real chance may be orders of magnitude lower.", "collisions_per_site_and_s_at_10_Pa": [4800.0, 4400.0, 4000.0], "log10_chance_per_collision_if_the_way_in_is_free": {"rev-vdW-DF2": [-11.1, -9.8, -8.8], "r²SCAN+rVV10": [-11.4, -10.1, -9.1], "optB88-vdW": [-9.3, -8.3, -7.5], "RPBE": [-23.4, -19.9, -17.4], "range": [14.1, 11.6, 9.9], "range_without_RPBE": [2.1, 1.8, 1.6]}}}, "in_rev-vdW-DF2": {"apart": {"SiH2I2*": "no bond to the slab", "I*": "I to 2 Pt", "SiH2I*": "Si to 1 Pt; I to 1 Pt"}, "along_the_path": {"before": {"eV_against_the_top_on_the_structures_mesh": -0.49, "parting_Si2–I5_Å": 2.57, "bonded": "I to 1 Si"}, "top": {"eV_against_the_top_on_the_structures_mesh": 0.0, "parting_Si2–I5_Å": 2.91, "bonded": "I to 1 Si"}, "after": {"eV_against_the_top_on_the_structures_mesh": -0.76, "parting_Si2–I5_Å": 3.81, "bonded": "Si to 1 Pt; I to 1 Si"}}, "at_the_top": {"bonds_to_the_slab_Å": {"I5–Si(s)": [2.57]}, "own_bonds_Å": {"I1–Si2": 2.41, "Si2–H3": 1.48, "Si2–H4": 1.47, "Si2–I5": 2.91}, "bader_charge_e": 0.17, "bader_charges_e": {"I1": -0.43, "Si2": 2.08, "H3": -0.58, "H4": -0.59, "I5": -0.3}, "work_function_eV": {"the_layer_alone": 6.17, "with_it": 5.4}, "wavenumbers_cm-1": "256i 24 32 38 50 61 94 120 361 449 573 641 713 2155 2246", "to_the_nearest_spectators_Å": ["Si2–F(l) 3.28", "I1–F(l) 3.42", "I5–F(l) 3.74"], "structure_Å": "I1 0.00 0.00 4.12; Si2 -1.15 0.43 2.05; H3 -1.08 1.85 1.66; H4 -1.77 -0.77 1.48; I5 -3.96 1.00 2.53; Si(s) -4.10 1.03 -0.04; F(l) 1.86 1.67 1.63; F(l) 0.95 -2.10 1.60; F(l) -3.08 4.51 1.57"}}, "notes": ["SiH2I2* is bound differently on the clean face (I to 1 Si), so the two faces' values are of unlike states.", "In RPBE the reactant lies above the free molecule at this structure, so barriers and rates from that state mean little there."], "doubts": ["Some of these results are doubtful; see the notes after them."], "notes_on_the_results": {"doubts": ["On PET-MAD 6 of 56 starts of SiH2I2* broke up, so it may split where it reaches the slab, as most of those starts put it in a ready hole in the layer. Its state is only the lowest that stayed whole.", "The top, with the layer, moves an atom of the slab by about 1.75 Å, so it doesn't simply lie on the face as that was cut."]}, "run_times": ["a search for a fragment's layers with the learned potential PET-MAD (120 atoms): 4,439 s on 16 vCPUs (AMD EPYC).", "anneals by molecular dynamics, and relaxations with a learned potential, and not DFT (104 atoms): 102 s on one shared H100.", "relaxations with a learned potential, and not DFT (104 atoms): 1 s on one shared H100.", "rev-vdW-DF2 relaxation of a slab in our DFT code, 3 runs (104 atoms): 99 to 128 s each on 16 vCPUs (AMD EPYC, Intel Xeon).", "rev-vdW-DF2 single point on a slab in our DFT code, with a search for lower electronic states, 3 runs (104 to 109 atoms): 52 to 840 s each on 16 vCPUs (AMD EPYC, Intel Xeon).", "a search for a fragment's poses with the learned potential PET-MAD (101 atoms): 768 s on 16 vCPUs (AMD EPYC).", "a search for a step's saddles with the learned potential PET-MAD, 2 runs (101 to 109 atoms): 1,610 to 1,919 s each on 16 vCPUs (AMD EPYC, Intel Xeon).", "a search for a fragment's poses among spectators with the learned potential PET-MAD (109 atoms): 380 s on 16 vCPUs (Intel Xeon).", "rev-vdW-DF2 search for a saddle and its ends in our DFT code, with the learned potential PET-MAD choosing the steps (109 atoms): 714 s on 16 vCPUs (Intel Xeon).", "r²SCAN+rVV10 single point on a slab in our DFT code, with a search for lower electronic states, 2 runs (104 to 109 atoms): 228 to 390 s each on 16 vCPUs (AMD EPYC, Intel Xeon).", "optB88-vdW single point on a slab in our DFT code, with a search for lower electronic states, 2 runs (104 to 109 atoms): 65 to 77 s each on 16 vCPUs (AMD EPYC, Intel Xeon).", "RPBE single point on a slab in our DFT code, with a search for lower electronic states, 2 runs (104 to 109 atoms): 36 to 67 s each on 16 vCPUs (AMD EPYC, Intel Xeon).", "rev-vdW-DF2 force constants of an adsorbate by finite differences in our DFT code (109 atoms): 1,705 s on 16 vCPUs (Intel Xeon)."]}